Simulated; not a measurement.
{"material": "amorphous Si₆₀B₂₁Al₁₉ oxide", "nominal_atomic_percent": {"Al": 6.79, "B": 7.5, "O": 64.29, "Si": 21.43}, "how_its_cells_were_made": "The learned potential PET-MAD-S 1.6 cooled 6 melts of about 98 atoms (starting temperature 4200 to 4500 K) at 120 K/ps, with its pressure corrected to DFT's, to 45% of their starting temperature, and then to 300 K in a few ps. VASP, in r²SCAN+rVV10 without spin, then relaxed each glass's atoms and volume at 0 K. Springs kept the hot anions from pairing. So fast a quench leaves more disorder than a real glass has, and the composition may really crystallise or unmix.", "cell": "Number 1 of 6. One cell's values scatter about the glass's.", "atoms_in_the_cell": {"Al": 7, "B": 7, "O": 63, "Si": 21}, "structure": {"method": "A learned potential's quench, last relaxed in r²SCAN+rVV10 by our DFT code.", "cubic_cell_side_angstrom": 11.035, "positions_angstrom": {"Al": [[4.35, 9.62, 10.35], [8.07, 8.61, 6.08], [2.08, 7.64, 2.75], [2.17, 3.67, 0.31], [3.42, 6.63, 0.43], [7.07, 10.85, 4.52], [5.55, 7.31, 9.24]], "B": [[7.3, 8.25, 3.31], [4.22, 2.05, 1.75], [3.25, 7.29, 7.68], [10.01, 5.94, 8.36], [4.89, 4.65, 7.48], [3.84, 5.55, 3.06], [1.89, 5.67, 9.32]], "O": [[8.97, 6.27, 9.23], [9.25, 2.15, 7.39], [10.1, 4.62, 8.0], [6.65, 5.38, 4.47], [4.14, 1.83, 7.01], [0.95, 4.51, 1.25], [6.68, 1.67, 7.3], [8.43, 2.75, 1.37], [1.48, 5.31, 5.72], [4.55, 7.64, 7.9], [10.37, 0.9, 0.98], [4.24, 4.48, 3.79], [8.16, 7.72, 0.3], [5.06, 3.95, 8.65], [0.38, 0.1, 9.71], [1.71, 4.59, 8.4], [5.27, 10.03, 1.0], [8.33, 7.51, 2.87], [3.43, 8.45, 1.94], [5.47, 0.56, 5.14], [3.74, 4.65, 6.76], [7.82, 5.33, 1.48], [6.06, 8.22, 2.73], [2.84, 5.21, 10.47], [9.72, 8.74, 9.34], [4.31, 10.03, 3.62], [9.59, 2.01, 10.1], [1.69, 7.0, 1.15], [2.78, 10.07, 9.88], [1.81, 2.8, 6.44], [6.36, 3.67, 0.01], [7.14, 8.32, 9.08], [5.27, 1.5, 1.04], [6.3, 5.91, 9.81], [0.93, 9.22, 8.07], [1.29, 2.39, 10.57], [4.02, 1.57, 3.06], [2.48, 6.84, 8.71], [6.79, 0.12, 2.84], [7.52, 9.1, 4.4], [5.79, 3.05, 5.24], [3.43, 2.95, 1.23], [8.07, 10.91, 8.37], [1.13, 7.73, 4.23], [6.69, 9.46, 6.81], [2.78, 7.48, 6.37], [8.22, 0.43, 5.63], [5.54, 10.23, 9.24], [4.15, 5.82, 1.8], [6.37, 3.48, 2.66], [8.18, 4.27, 6.3], [9.61, 9.07, 6.71], [10.71, 6.91, 7.7], [5.94, 5.41, 7.02], [10.2, 6.47, 1.29], [2.06, 0.46, 7.72], [7.72, 3.8, 8.85], [7.65, 0.46, 0.39], [4.48, 7.84, 10.6], [7.91, 6.92, 6.18], [2.81, 0.62, 5.18], [3.04, 6.46, 3.79], [0.61, 5.99, 10.04]], "Si": [[6.39, 4.34, 9.57], [8.83, 3.7, 7.68], [2.01, 6.74, 5.19], [4.79, 9.14, 2.36], [6.34, 0.34, 1.33], [8.63, 6.71, 1.48], [8.17, 0.98, 7.15], [2.13, 4.34, 6.88], [7.2, 5.52, 6.01], [6.82, 9.86, 8.35], [10.53, 8.52, 7.91], [7.24, 3.84, 1.35], [4.06, 0.47, 4.19], [5.78, 4.1, 4.02], [1.58, 10.47, 8.88], [5.53, 1.85, 6.25], [0.05, 1.41, 10.57], [8.55, 7.73, 9.77], [0.53, 5.91, 0.62], [8.93, 1.51, 0.48], [2.63, 1.42, 6.61]]}}, "density": {"method": "The volume that VASP's r²SCAN+rVV10 gave after the learned potential's quench.", "known_error": "It was 4% from the measured density (root mean square) in 45 oxide glasses and dense films.", "g_per_cm3": 2.3}, "thermal_conductivity": {"method": "Calculated by the harmonic theory of Allen and Feldman, in r²SCAN+rVV10 without spin, by our plane-wave PAW DFT code. That relaxed the cell's atoms again at its volume, to 0.003 eV/Å, and found its force constants by perturbation theory, at 500 eV and Γ. They were interpolated to 4×4×4 wavevectors, with the long-ranged forces of the Born charges. A mode's diffusivity sums its couplings to the others by the heat flux, and we gave that sum's delta function a Gaussian's standard deviation of 1.6 meV, which is four spacings of the lower half of the modes. The modes have Bose–Einstein statistics, and the structure is frozen at every temperature. Anharmonicity, the long free paths of sound waves, any electrons' heat and a film's interfaces are left out.", "known_error": "It usually reads low, and it failed its check on films. For about 55 bulk oxide glasses at room temperature, it gave a median 0.8 of the measured value, and 0.65 to 1.1 for eight in ten. About a quarter of those were measured as diffusivities, which we multiplied by our own heat capacities. For 19 oxide and nitride films the median was 0.8 too, but that range was 0.5 to 1.6, and it predicted the changes between one laboratory's films no better than assuming none. In–Zn and In–Ga–Zn oxides read 0.45 to 0.75, and no oxide of Hf or Zr could be checked. Other temperatures are nearly unchecked, and the cold values can be much lower still, as Si₃N₄'s was at 100 K.", "at_300_k_w_per_m_k": 0.861, "along_x_y_and_z_at_300_k_w_per_m_k": [0.76, 0.838, 0.986], "by_temperature_w_per_m_k": {"100 K": 0.425, "150 K": 0.594, "200 K": 0.712, "250 K": 0.797, "300 K": 0.861, "400 K": 0.948, "500 K": 1.0, "600 K": 1.04}}, "dielectric_response": {"method": "Perturbation theory in r²SCAN+rVV10 by our DFT code, on a shifted 2×2×2 mesh, with the ions' part from the harmonic modes at Γ. One soft mode can dominate that part in a cell.", "known_error": "These weren't themselves checked against measurements. In 356 oxide cells both constants were a median 2% above those of a method in VASP, whose static constant erred by about 25% against measured oxides. That one was 1.6 to 1.8 times too high for five of nine films with much La or Zr, and only 0.4 to 0.6 of the four highest measured constants, those of Nb₂O₅, SrTa₂O₆, LaLuO₃ and a bismuth borate.", "electronic_dielectric_constant": 2.24, "static_dielectric_constant": 4.52, "mean_born_charges_e": {"Al": 2.69, "B": 2.25, "O": -1.61, "Si": 3.17}}, "run_times": ["r²SCAN+rVV10 relaxation, perturbation theory with a field and Allen–Feldman sums in our DFT code (98 atoms): 437 s on 16 vCPUs (AMD EPYC)."]}